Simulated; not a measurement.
{"formula": "Ti2FePt9", "space_group": "P4/mmm", "property": "magnetocrystalline anisotropy and orbital moments", "method": {"name": "r²SCAN with spin–orbit coupling, in the projected form, by second variation, summed by tetrahedra", "program": "dft", "known_error": "On 20 ferromagnetic metals in our tests, given their measured structures and orders, it had the measured easy direction for 16 and the anisotropy constant within a factor of two for 10, but another order can reverse its sign. r²SCAN has no unique form for spins that can tilt. On 60 random magnets with small cells, in the DFT code but with smearing, older PAW data and coarser k-meshes, the spin–orbit part in its multicollinear form, which we trust less, differed from the projected form's by a median of 21%, and had the other sign for 6. In the projected form, second variation came within 10% of self-consistent runs for 56 of the 58 of those that had both."}, "notes": ["In the calculated order, spins are opposed in half of the Fe–Fe pairs at 3.91 Å and in all at 5.53 Å. The real crystal's pattern can be another.", "With so heavy an element, second variation can be a third off a self-consistent result.", "The anisotropy is for 0 K, and includes the dipolar energy. We haven't tested the orbital moments against measurements.", "An element's sites are numbered as they come in the structure.", "The remaining notes are on the crystal's structure and ground state.", "r²SCAN can give a metal moments that are too large, or that the real one lacks, and can choose the wrong order."], "values": {"anisotropy_constant_MJ_per_m3": 0.22, "anisotropy_energy_meV_per_magnetic_atom": 0.25, "easy_axis": "a", "hard_axis": "b", "direction_is_clear_of_the_k_point_error": true, "orbital_moments_μB": {"spins along a": {"Ti": 0.001, "Fe": 0.056, "Pt4": 0.015}, "spins along c": {"Ti": -0.004, "Fe": 0.054, "Pt4": 0.011}}}, "structure": {"cell": {"a": 3.907, "c": 11.732}, "sites": [["Ti", "2g", 0, 0, 0.3291], ["Fe", "1a", 0, 0, 0], ["Pt", "1c", 0.5, 0.5, 0], ["Pt", "2e", 0, 0.5, 0.5], ["Pt", "2h", 0.5, 0.5, 0.3338], ["Pt", "4i", 0, 0.5, 0.1678]], "relaxed_in": "r²SCAN", "starting_structure": "a calculated one from the Alexandria database"}, "ground_state": {"method": "r²SCAN", "program": "dft", "energy_above_hull_meV_per_atom": 0, "magnetic_order": "antiferromagnetic"}, "notes_on_the_results": {"notes": ["Spin–orbit coupling is added to the collinear state by second variation. In r²SCAN the spin moments within atomic spheres are Fe ±3.64; Pt4 ±0.05 and 0.00 μB.", "The easiest direction is a. Spins along c cost 0.248 meV per magnetic atom more, and along b, the hardest, 0.717. The barrier between the first two is K = 0.222 MJ/m³, to within about 0.022 from the k-points and how they are summed. The order has less symmetry than the crystal, and this is for the domain whose spins are reversed by the shortest step along b and kept by that along a.", "In meV per magnetic atom, the energy along c less that along a is made of +0.212 from spin–orbit coupling in second variation with smearing, +0.015 from removing the smearing and +0.021 from the dipolar fields between the atoms (without a sample's shape). Half the change in each element's spin–orbit energy is Ti +0.001, Fe +0.006, Pt +0.129. That splits what two elements cause together equally between them, and would add up to the first part if second order were exact. Here the shares add up to +0.137, which is far from it, so they are at best a rough guide to which element causes the anisotropy.", "Orbital moments are means over a site's atoms, projected on orthogonalised (Löwdin) atomic orbitals, in second variation, and positive where parallel to the atom's spin.", "The dipolar part is summed over the spin density of the run without spin–orbit coupling. It leaves out each atom's field on itself, taking an atom to be all the points that lie nearest to it.", "In its projected form, r²SCAN sees the spin density only along the direction that is being tested, so a tilt of the spins away from that direction has no exchange field.", "The finest k-mesh has 1,200 points. The directions' energies are summed on it by tetrahedra, which have no smearing but converge more slowly with the k-mesh. The density, the spin and orbital moments and the elements' shares have a Gaussian smearing of 0.1 eV. The PAW data and the cutoff, of 627 eV, are the defaults of the DFT code."]}, "run_times": {"this_property": ["r²SCAN single point (24 atoms, 150 k-points, spin-polarised): 52 s on 16 vCPUs (Intel Xeon).", "NumPy and SciPy, dipolar sum over the spin density: 12 s on 16 vCPUs (Intel Xeon).", "r²SCAN single point with force-theorem magnetic anisotropy, continued from the converged state (24 atoms, 150 k-points, 1,200-point k-mesh for the non-self-consistent bands, spin-polarised): 9.6 min on 16 vCPUs (Intel Xeon).", "Together these used 2.8 vCPU-hours."]}}